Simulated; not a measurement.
{"formula": "BaAu2Sn2", "space_group": "I4/mmm", "property": "Mössbauer parameters", "of": {"nucleus": "119Sn"}, "method": {"name": "r²SCAN", "program": "dft", "known_error": "In our tests its isomer shifts missed 27 measured ones by 0.12 mm/s on average, and its splittings were typically a quarter off, and too large for tin(II)."}, "notes": ["The parameters are for atoms at rest. Velocities are for the γ ray of 23.87 keV. The splitting has the sign of eQVzz, for the excited level's tabulated quadrupole moment Q of −132 mb (Stone, IAEA, INDC(NDS)-0833, 2021).", "The isomer shift is against CaSnO₃ or SnO₂, from the density at the nucleus by a straight line that is fitted to the measured shifts of 27 sites. How well it ranks similar crystals hasn't been tested.", "Spin–orbit coupling is left out, which can move the gradients at and beside Au and Sn. In our tests it moved some heavy elements' by next to nothing, and Bi's in Bi₂Se₃ by over half."], "caution": "The crystal's structure or ground state is in some doubt; see the notes after the results.", "values": {"sites": {"Sn": {"isomer_shift_mm_per_s": 2.24, "quadrupole_splitting_mm_per_s": 1.07, "Vzz_1e21_V_per_m2": -12.9, "asymmetry": 0, "Vzz_axis": "along c"}}}, "structure": {"cell": {"a": 4.75, "c": 11.743}, "sites": [["Ba", "2a", 0, 0, 0], ["Au", "4e", 0, 0, 0.381], ["Sn", "4d", 0, 0.5, 0.25]], "relaxed_in": "r²SCAN", "starting_structure": "a calculated one from the Open Quantum Materials Database"}, "ground_state": {"method": "r²SCAN", "program": "dft", "energy_above_hull_meV_per_atom": 46, "magnetic_order": "none"}, "notes_on_the_results": {"notes": ["By Löwdin's projections, Sn's valence shell holds 1.55 s and 2.74 p electrons, of which the p orbital along the axis of Vzz holds 1.05 electrons, and the two across it 0.85 each on average. These counts move charge from anions to cations, so they compare only between sites with like neighbours, and to about 0.03 electron. In our tests such counts followed large changes of a gradient, but not always those of about 10%. In a few test crystals an s electron was worth about +3.6 mm/s of shift, and a p electron −0.4.", "The remaining notes are on the crystal's structure and ground state.", "The crystal lies 46 meV per atom above another structure of this formula, a measured one (COD 4338536) in space group P4/nmm."]}, "run_times": {"this_property": ["r²SCAN single point with electric field gradients, 2 runs (5 atoms): 28 s (1,600 k-points) and 43 s (3,087 k-points) on 4 vCPUs (Intel Xeon).", "r²SCAN single point (5 atoms, 864 k-points): 33 s on 4 vCPUs (Intel Xeon).", "Together these used 6.9 vCPU-minutes."]}}